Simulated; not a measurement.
{"formula": "C24H32N6NiO12", "space_group": "P-1", "property": "refractive index and optical absorption", "method": {"name": "r²SCAN+rVV10 by independent particles, moved to HSE06's gap, without excitons, local fields, phonons or spin–orbit coupling", "program": "dft", "known_error": "We have no test on magnets, and in our tests on 54 other crystals with direct gaps over 1.2 eV, it missed the refractive index measured below the gap by 3% on average."}, "notes": ["In a magnet one shift for all transitions is crude, and those within an ion's own shell, which colour many such crystals, are missing.", "The onsets share the error of HSE06's gap. In our tests on 44 magnetic insulators of 3d metals, HSE06 missed the measured gap, mostly an edge of absorption, by 0.7 eV on average, and was usually too wide.", "Coordinates of k are in the reciprocal axes of the conventional cell.", "The remaining notes are on the crystal's structure and ground state.", "Without a U, the gap in r²SCAN+rVV10 of a compound with moments on an open d shell can be several times too narrow.", "r²SCAN+rVV10 can choose the wrong magnetic order, or give one to a crystal that really has none."], "caution": "The crystal's structure or ground state is in some doubt; see the notes after the results.", "values": {"refractive_index_at_long_wavelengths": 1.66, "electronic_permittivity": 2.77, "refractive_index_at_589_nm": 1.69, "refractive_index_at_589_nm_by_polarisation": {"at 42° from b": 1.55, "at 34° from a": 1.73, "at 32° from c": 1.78}, "birefringence_at_long_wavelengths": 0.216, "birefringence_at_589_nm": 0.238, "abbe_number": 37, "onset_of_direct_absorption_at_1_per_μm_eV": 4.85, "onset_above_band_gap_eV": 0.7, "onset_of_direct_absorption_at_10_per_μm_eV": 4.9, "direct_absorption_at_589_nm_per_μm": 0, "efficiency_of_an_ideal_solar_cell_0.5_μm_thick_by_direct_absorption_percent": 0.0}, "structure": {"cell": {"a": 8.443, "b": 8.703, "c": 9.613, "alpha": 85.36, "beta": 67.56, "gamma": 86.84}, "sites": [["N", "2i", 0.1203, 0.103, 0.1253], ["N", "2i", 0.4796, 0.209, 0.7049], ["N", "2i", 0.483, 0.7559, 0.5467], ["H", "2i", -0.0191, 0.4693, 0.6614], ["H", "2i", 0.0371, 0.7976, 0.6714], ["H", "2i", 0.0251, 0.3186, 0.0793], ["H", "2i", 0.076, 0.0368, 0.3554], ["H", "2i", 0.109, 0.3337, 0.7195], ["H", "2i", 0.1329, 0.3552, 0.5265], ["H", "2i", 0.2157, 0.2604, 0.939], ["H", "2i", 0.2258, 0.5307, 0.83], ["H", "2i", 0.2918, 0.5742, 0.3616], ["H", "2i", 0.3323, 0.0214, 0.1824], ["H", "2i", 0.3313, 0.5788, 0.0675], ["H", "2i", 0.3753, 0.0559, -0.0119], ["H", "2i", 0.3813, 0.1352, 0.7259], ["H", "2i", 0.4214, 0.1645, 0.4768], ["H", "2i", 0.4493, 0.7252, 0.7715], ["H", "2i", 0.4778, 0.7712, 0.2121], ["Ni", "1a", 0, 0, 0], ["C", "2i", 0.0064, 0.0883, 0.287], ["C", "2i", 0.1096, 0.4162, 0.6276], ["C", "2i", 0.1543, 0.0028, 0.6807], ["C", "2i", 0.1496, 0.2618, 0.0611], ["C", "2i", 0.2462, 0.3634, 0.1209], ["C", "2i", 0.2387, 0.5379, 0.5985], ["C", "2i", 0.256, 0.843, 0.0773], ["C", "2i", 0.2801, 0.0117, 0.0953], ["C", "2i", 0.2823, 0.5832, 0.717], ["C", "2i", 0.3172, 0.6084, 0.4568], ["C", "2i", 0.405, 0.6903, 0.6875], ["C", "2i", 0.4409, 0.7208, 0.4302], ["O", "2i", 0.1315, 0.8107, 0.0454], ["O", "2i", 0.1889, 0.0344, 0.7935], ["O", "2i", 0.2447, 0.0368, 0.5466], ["O", "2i", 0.2669, 0.337, 0.2392], ["O", "2i", 0.2956, 0.4865, 0.0282], ["O", "2i", 0.3675, 0.7462, 0.0908]], "relaxed_in": "r²SCAN+rVV10", "starting_structure": "a measured one from the Crystallography Open Database"}, "ground_state": {"method": "r²SCAN+rVV10", "program": "dft", "energy_above_hull_meV_per_atom": 148, "magnetic_order": "ferromagnetic", "kind_of_order_is_decided_in_this_method": false}, "notes_on_the_results": {"notes": ["Every transition is moved up by 1.43 eV, which makes the least direct gap 4.15 eV, as in HSE06. That is also its band gap.", "The transition across r²SCAN+rVV10's least direct gap, at the zone-boundary point k = (0, 0, 0.5), is forbidden or nearly so: its Kane energy 2|p|²/m is under 0.01 eV. The first transition at that point whose mean Kane energy is 1 eV or more lies 1.14 eV higher.", "Direct absorption that is under 1 per μm, but can still matter in a thick piece, begins at the least direct gap of 4.15 eV.", "Some polarisation reaches 1 per μm at 4.55 eV, and at 5.86 eV all of them do, a spread of 1.30 eV. The first polarisation lies at 22° from c and the last at 47° from a, 71° apart. In between, the strongest absorption falls back to 0.18 per μm, at 4.65 eV.", "Up to 11 eV, the mean ε₂, smoothed by 0.1 eV, has 6 peaks, of which the lowest in energy and the most prominent are 1.4 at 5.2 eV, 3.1 at 6.1 eV, 1.9 at 6.7 eV and 1.9 at 7.9 eV.", "The remaining notes are on the crystal's structure and ground state.", "Its volume ends 6% smaller than in the measured structure from which it began. The calculation leaves out thermal and zero-point expansion.", "The magnetic order is undecided, since the lowest states are too close to rank with confidence. The spins lie 8.4 Å or more apart and hardly couple, so they would be paramagnetic at all but the lowest temperatures."]}, "run_times": {"this_property": ["HSE06 single point with band energies (75 atoms, 18 k-points, bands at 6 k-points, spin-polarised): 48 s on 32 vCPUs (AMD EPYC).", "r²SCAN+rVV10 single point with independent-particle optics (75 atoms, 72 k-points, 297 bands, k·p interpolation between the k-points, spin-polarised): 2.4 min on 16 vCPUs (AMD EPYC).", "r²SCAN+rVV10 single point with independent-particle optics (75 atoms, 72 k-points, 1 k-point for the optics, 106 empty bands, spin-polarised): 4.4 min on 16 vCPUs (Intel Xeon).", "Together these used 2.2 vCPU-hours."]}}